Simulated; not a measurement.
{"formula": "Cs2Hg6S7", "space_group": "P4_2nm", "property": "relaxed structure and ground state", "method": {"name": "HSEsol", "program": "dft", "in_general": "The crystal is relaxed with density functional theory in a plane-wave PAW code, using HSEsol, a hybrid of PBEsol with a quarter of exact exchange at short range, with spin. DFT starts from a learned potential's guess (PET-MAD or PET-OMat) where that lies near the starting structure, and from the starting structure too where the guess goes far. A few collinear magnetic orders are tried wherever a moment survives, and the relaxation keeps the starting symmetry unless such an order lowers it. All this is at 0 K, for perfectly ordered crystals, without zero-point energy, spin–orbit coupling, a Hubbard U or long-range dispersion forces. Here r²SCAN relaxes each crystal first and searches its magnetic orders. HSEsol then relaxes it again on a coarser k-mesh, and its energy is corrected to the usual mesh by the change that r²SCAN shows between the two. In HSE06, where we tested it, that leaves an error of about 2 meV per atom in an insulator, and up to 20 in a metal. Where both functionals give a crystal no moments and a gap of over 0.15 eV, and r²SCAN shows that the coarser mesh displaces its structure, that is corrected in the same way.", "caveats": ["HSEsol keeps HSE06's screening length, which HSE06's authors chose partly by its agreement with 13 solids' measured band gaps, and this crystal may have been among them."]}, "values": {"volume_Å3_per_atom": 26.89, "density_g_per_cm3": 6.97, "formation_energy_eV_per_atom": -0.54, "band_gap_eV": 1.41, "least_direct_gap_eV": 1.41, "magnetic_order": "none"}, "structure": {"cell": {"a": 13.944, "c": 4.149}, "sites": [["Cs", "4c", 0.1701, 0.1701, 0], ["Hg", "4c", 0.4014, 0.4014, 0.0922], ["Hg", "8d", 0.0738, 0.6544, 0.0072], ["S", "2a", 0, 0, 0.2715], ["S", "4c", 0.3177, 0.3177, 0.4959], ["S", "8d", 0.0221, 0.3082, 0.5067]], "relaxed_in": "HSEsol", "starting_structure": "a measured one from the Crystallography Open Database", "before_relaxation": {"space_group": "P4_2nm", "cell": {"a": 14.063, "c": 4.189}, "sites": [["Cs", "4c", 0.1689, 0.1689, 0], ["Hg", "4c", 0.4008, 0.4008, 0.1013], ["Hg", "8d", 0.0741, 0.6525, 0.0085], ["S", "2a", 0, 0, 0.2851], ["S", "4c", 0.3172, 0.3172, 0.5038], ["S", "8d", 0.0207, 0.308, 0.5071]]}}, "measured": ["Measured at 215 K: a = 14.063 Å and c = 4.189 Å (Bugaris and Ibers, Acta Crystallographica E, 2008; COD 2219453). The relaxed volume is 2.6% smaller. In the measured cell, the relaxed fractional coordinates put every atom within 0.05 Å of its measured place."], "notes_on_the_results": {"notes": ["Relaxed Cs₂Hg₆S₇: space group P4_2nm, 30 atoms in the primitive cell, 26.89 Å³ per atom, 6.97 g/cm³", "Neighbours: Cs has 7 S at 3.49 to 3.58 Å. Hg1 has 3 S (1 at 2.35, 1 at 2.36 and 1 at 2.97 Å, the nearest two 169° apart) [HgS₃, flat, with angles of 89, 102 and 169°; 3 more S at 3.39 to 3.42 Å]. Hg2 has 4 S (1 at 2.47, 2 at 2.52 and 1 at 2.73 Å) [HgS₄, with angles of 96 to 121°]. S1 has 2 Hg at 2.36 Å (111° apart) and 2 Cs at 3.54 Å. S2 has 4 Hg (1 at 2.35, 2 at 2.73 and 1 at 2.97 Å) and 2 Cs at 3.56 and 3.58 Å. S3 has 3 Hg (1 at 2.47 and 2 at 2.52 Å) and 2 Cs at 3.49 and 3.52 Å. The shortest Hg–Hg distance is 3.87 Å.", "Formation energy: −0.540 eV per atom, from bcc Cs (space group Im-3m), solid Hg (space group R-3m) and orthorhombic S₈ (space group Fddd).", "Magnetism: no moments.", "r²SCAN had relaxed the crystal to 28.07 Å³ per atom.", "Band gap (HSEsol): 1.41 eV, direct, at Γ. On this structure r²SCAN's gap is 0.97 eV, and direct."]}, "run_times": {"this_calculation": ["r²SCAN single point, 4 runs (30 atoms): from 17 s (12 k-points) to 53 s (12 k-points, spin-polarised) on 4 vCPUs (AMD EPYC), summing to 2.6 min.", "r²SCAN single point (30 atoms, 81 k-points): 56 s on 16 vCPUs (Intel Xeon).", "r²SCAN relaxation (30 atoms, 20 k-points, 5 steps): 33 s on 16 vCPUs (Intel Xeon).", "HSEsol relaxation (30 atoms, 12 k-points, 5 steps): 9.4 min on 32 vCPUs (AMD EPYC).", "r²SCAN single point with band energies (30 atoms, 32 k-points, bands at 45 k-points): 63 s on 16 vCPUs (AMD EPYC).", "r²SCAN single point with band energies (30 atoms, 32 k-points, bands at 3 k-points): 29 s on 4 vCPUs (AMD EPYC).", "HSEsol single point (30 atoms, 12 k-points): 2.1 min on 32 vCPUs (Intel Xeon).", "Together these used 7.0 vCPU-hours."]}}